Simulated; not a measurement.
{"property": "formation energy and charge levels of a defect in a 2D semiconductor or insulator", "host": "monolayer SnS (puckered)", "formula": "SnS", "defect": "In on a site of Sn", "symbol": "In_Sn", "series": ["Atoms on a site of Sn, in monolayer SnS, with what is put in changing", "Monolayers with In on the site of a cation, with the host changing"], "method": "Plane-wave PAW DFT in our DFT code, on a free-standing monolayer that repeats only in its plane, with no symmetry and no vibrations. r²SCAN+rVV10 made 64 rough relaxations in a cell of 48 sites at one k-point, from different sites, remade bonds, random moves and net spins, and from the lowest neutral shapes among 120 relaxations in the learned potential PET-MAD and in another. r²SCAN+rVV10 relaxed the lowest few at each charge in the main cell of 100 sites at Γ, and HSE06, which has no dispersion here, relaxed the lowest few of those, and each charge's shape at the next. r²SCAN+rVV10 also tried HSE06's lowest. rev-vdW-DF2 relaxed only r²SCAN+rVV10's lowest, or failing that HSE06's. Each of these three functionals has its own lattice, which is held. Forces were brought under 0.025 eV/Å. The charges from −2 to +2 were tried. The screened hybrid is a single point on HSE06's structure. It is r²SCAN with a share of exact exchange that follows the sheet's calculated screening, from 10% at short range to 100% at long range. Spin–orbit coupling is only in the values that name it, which are single points with any moment along the normal. Each listed charge's lowest state in the main cell was tested by our DFT code's search for lower electronic states. A charged cell is corrected to a lone defect by our own form of the dielectric-slab correction (after Komsa and others, Phys. Rev. X 4, 031044), with r²SCAN+rVV10's static polarisabilities and the far atoms' potentials. The large cell has 196 sites.", "lab_check_and_known_error": "This kind missed its lab check for levels, sites and ionisation energies, and passed it for the type of doping. The levels were measured by tunnelling in Mo and W dichalcogenides on substrates, while these sheets are free, and are themselves uncertain by 0.1 to 0.35 eV. With spin–orbit shifts added, HSE06's one-electron levels missed 21 measured depths by 0.30 eV on average (14% of the gap, against a mark of 10%), mostly by being shallower, and ordered 87% of clearly different pairs rightly. Its charge transition levels missed 12 by 0.29 eV (15%), the screened hybrid's by 0.27 (14%), and both ordered only 55% rightly. HSE06 had the measured type of doping in 24 of 26 cases, and the site, shape or spin in 10 of 14, some of them measured on thicker crystals, and two hosts' ionisation energies missed by 3% on average. Before doubtful measurements were set aside those were 25 of 29, 10 of 15 and, for three hosts, 6%. No formation energy was checked against a measurement. In r²SCAN+rVV10, and mostly in Mo and W dichalcogenides, a cell about twice as large moved formation energies and levels by 0.02 eV on average (under 1% of the mean energy or gap), though a shallow carrier's can move by 0.2. In that functional VASP repeated 49 formation energies to 0.02 eV on average (0.7% of their mean size), and 99 levels to under 0.01 eV (0.3% of the gap). In 59 cases from across this kind, a search with three times the starts found an HSE06 state that was over 0.1 eV lower (4% of a typical gap) at 10 of 195 charges, by up to 0.85 eV, though at none in a Mo or W dichalcogenide.", "definitions": "A defect counts as named while its guests stay near their sites and no other atom leaves its own by most of a bond. Other defects of the same atoms, such as swaps, weren't searched in full. Charge transition levels are thermodynamic, between the lowest shapes and spins found at each charge, and include the weakly screened energy of charging a sheet in vacuum. Of the band gaps, only the screened hybrid's and G₀W₀'s have that energy too, so a level just beyond another method's edge (a negative depth) can be inside a free sheet's gap. The screened hybrid's depths can be a few tenths of an eV too large, as its gap is mostly wider than G₀W₀'s and lacks spin–orbit coupling. A substrate or a dielectric would narrow the gap, and make donors and acceptors shallower. A carrier spreads over the cell if its mean weight on the outer half of the atoms is over 60% of that on all. A charge that is only such a carrier isn't counted, and a method that doesn't hold a charge has no value for its levels. A defect that is positive at mid-gap acts as a donor, and one that is negative as an acceptor, while a neutral one may still be a deep trap. There two charges are given where a level lies within 0.1 eV, and a neutral defect's spread carrier counts as given up. The screening length is 2π times the in-plane polarisability. One-electron levels are Kohn–Sham eigenvalues above that method's valence band, aligned by the far atoms with no charge correction. They're among the ten bands on either side of the last filled one, less those that spread over the cell. Without spin or spin–orbit coupling each holds two electrons. HSE06's solid reservoirs have r²SCAN+rVV10's cells, which are scaled to its own minimum unless they hold layers, chains or molecules. In a limit that is rich in one of the host's elements, the monolayer sets the other's, and no further compound is considered. A method in which the monolayer is unstable against its elements has no such limits. Heights count from the bent sheet, and nearest atoms are in Å from the defect's middle, with z along the normal. Moments are Hirshfeld's. A small v is a vacancy.", "notes": ["At the charge +2, r²SCAN+rVV10 didn't hold a further hole at the defect.", "At the charge -2, r²SCAN+rVV10 didn't hold a further electron at the defect."], "host_values": {"lattice_constants_Å": {"HSE06": [3.965, 4.439], "r²SCAN+rVV10": [3.959, 4.353], "rev-vdW-DF2": [4.053, 4.243]}, "bonds_in_HSE06_Å": {"Sn–S": [2.57, 2.66]}, "band_gap_eV": {"HSE06": 2.23, "screened hybrid": 3.08, "r²SCAN+rVV10": 1.87, "rev-vdW-DF2": 1.51, "r²SCAN+rVV10 with spin–orbit coupling": 1.79, "G₀W₀ from r²SCAN, on HSE06's structure": 3.07}, "valence_band_from_the_vacuum_eV": {"HSE06": -5.21, "screened hybrid": -5.67, "r²SCAN+rVV10": -4.95, "rev-vdW-DF2": -4.79, "r²SCAN+rVV10 with spin–orbit coupling": -4.96}, "static_screening_length_in_r²SCAN+rVV10_Å": 79.6, "carriers_trapped_by_the_perfect_sheet": {"about": "In the same cells and methods, the sheet with no defect was searched for a pair of holes or of electrons that traps itself, from joined atoms and broken bonds, and in HSE06 for a single carrier, from a few distortions. A positive depth means that they are lower trapped than in the band, and a negative one that the state is metastable. No barrier to trapping was calculated, and none of this was checked against a measurement.", "states": [{"carriers": "an electron", "structure_in_HSE06": "Of the host's atoms, these have drawn together: S–Sn from 3.37 to 2.67 Å. Of the host's atoms, these have drawn apart: S–Sn from 2.66 to 3.12 Å, S–Sn from 2.66 to 3.15 Å and S–Sn from 2.66 to 3.26 Å. The sheet bends by 0.3 Å across the cell. The largest moment is 0.31 μB, on Sn.", "transition": "(0/-1)", "below_the_conduction_band_eV": {"HSE06": -0.44, "screened hybrid": -0.01}}, {"carriers": "two electrons", "structure_in_HSE06": "Of the host's atoms, these have drawn together: S–Sn from 3.37 to 2.61 Å, S–Sn from 3.37 to 2.69 Å, S–Sn from 3.37 to 2.75 Å and Sn–Sn from 4.16 to 3.01 Å. Of the host's atoms, these have drawn apart: S–Sn from 2.66 to 3.18 Å, S–Sn from 2.66 to 3.24 Å and S–Sn from 2.66 to 3.52 Å. The sheet bends by 0.4 Å across the cell.", "transition": "(0/-2)", "below_the_conduction_band_eV": {"HSE06": -0.16, "screened hybrid": 0.28, "r²SCAN+rVV10": -0.3}}, {"carriers": "a hole", "structure_in_HSE06": "No bond is made or broken. The sheet bends by 0.2 Å across the cell. The largest moment is 0.32 μB, on Sn.", "transition": "(+1/0)", "above_the_valence_band_eV": {"HSE06": -0.15, "screened hybrid": 0.23}}, {"carriers": "two holes", "structure_in_HSE06": "Of the host's atoms, these have drawn together: S–Sn from 3.37 to 2.60 Å (×2). Of the host's atoms, these have drawn apart: S–Sn from 2.66 to 3.47 Å (×2). The sheet bends by 0.5 Å across the cell.", "transition": "(+2/0)", "above_the_valence_band_eV": {"HSE06": -0.08, "screened hybrid": 0.26, "r²SCAN+rVV10": -0.36}}]}, "formation_energy_eV_per_formula_unit": {"HSE06": -0.82, "r²SCAN+rVV10": -0.77, "rev-vdW-DF2": -0.83}}, "formation_energy_when_neutral_eV": {"from solid In (I4/mmm) and α-Sn": {"HSE06": 0.46, "r²SCAN+rVV10": 0.39, "rev-vdW-DF2": 0.59, "r²SCAN+rVV10 in the large cell": 0.39}, "on the two limits": "They are lower bounds, since a guest's own compounds with the host's elements may form first, which can raise them by several eV.", "Sn-rich, with In from solid In (I4/mmm)": {"HSE06": 0.46, "r²SCAN+rVV10": 0.39, "rev-vdW-DF2": 0.59}, "S-rich, with In from solid In (I4/mmm)": {"HSE06": -0.36, "r²SCAN+rVV10": -0.38, "rev-vdW-DF2": -0.24}}, "charge_with_the_Fermi_level_at_mid_gap": {"HSE06": "+1 or -1", "screened hybrid": "0 or -1", "r²SCAN+rVV10": "-1", "rev-vdW-DF2": "-1"}, "charges_stable_within_the_gap": {"HSE06": [1, -1], "screened hybrid": [1, 0, -1]}, "charge_transition_levels": [{"transition": "(+1/0)", "from_the_vacuum_eV": {"HSE06": -4.13, "screened hybrid": -4.29, "r²SCAN+rVV10": -4.24, "rev-vdW-DF2": -4.16, "r²SCAN+rVV10 with spin–orbit coupling": -4.25, "r²SCAN+rVV10 in the large cell": -4.23}, "above_the_valence_band_eV": {"HSE06": 1.08, "screened hybrid": 1.38, "r²SCAN+rVV10": 0.72, "rev-vdW-DF2": 0.63, "r²SCAN+rVV10 with spin–orbit coupling": 0.71, "r²SCAN+rVV10 in the large cell": 0.73}, "below_the_conduction_band_eV": {"HSE06": 1.15, "screened hybrid": 1.7, "r²SCAN+rVV10": 1.15, "rev-vdW-DF2": 0.88, "r²SCAN+rVV10 with spin–orbit coupling": 1.07, "r²SCAN+rVV10 in the large cell": 1.14}, "notes_on_the_results": {"caution": ["In HSE06 the charge 0 is never the lowest (negative U)."]}}, {"transition": "(0/-1)", "from_the_vacuum_eV": {"HSE06": -4.16, "screened hybrid": -4.19, "r²SCAN+rVV10": -4.14, "rev-vdW-DF2": -4.26, "r²SCAN+rVV10 with spin–orbit coupling": -4.14, "r²SCAN+rVV10 in the large cell": -4.15}, "above_the_valence_band_eV": {"HSE06": 1.05, "screened hybrid": 1.48, "r²SCAN+rVV10": 0.82, "rev-vdW-DF2": 0.53, "r²SCAN+rVV10 with spin–orbit coupling": 0.82, "r²SCAN+rVV10 in the large cell": 0.8}, "below_the_conduction_band_eV": {"HSE06": 1.18, "screened hybrid": 1.6, "r²SCAN+rVV10": 1.05, "rev-vdW-DF2": 0.97, "r²SCAN+rVV10 with spin–orbit coupling": 0.97, "r²SCAN+rVV10 in the large cell": 1.06}, "notes_on_the_results": {"caution": ["In HSE06 the charge 0 is never the lowest (negative U)."]}}, {"transition": "(+1/-1)", "from_the_vacuum_eV": {"HSE06": -4.15, "screened hybrid": -4.24, "r²SCAN+rVV10": -4.19, "rev-vdW-DF2": -4.21, "r²SCAN+rVV10 with spin–orbit coupling": -4.2, "r²SCAN+rVV10 in the large cell": -4.19}, "above_the_valence_band_eV": {"HSE06": 1.07, "screened hybrid": 1.43, "r²SCAN+rVV10": 0.77, "rev-vdW-DF2": 0.58, "r²SCAN+rVV10 with spin–orbit coupling": 0.77, "r²SCAN+rVV10 in the large cell": 0.77}, "below_the_conduction_band_eV": {"HSE06": 1.17, "screened hybrid": 1.65, "r²SCAN+rVV10": 1.1, "rev-vdW-DF2": 0.93, "r²SCAN+rVV10 with spin–orbit coupling": 1.02, "r²SCAN+rVV10 in the large cell": 1.1}}], "agreement_of_the_methods": "HSE06, r²SCAN+rVV10 and rev-vdW-DF2 agree on the sign of the formation energy from the elements, and span 0.20 eV, or 34% of the largest. HSE06, screened hybrid, r²SCAN+rVV10 and rev-vdW-DF2 agree on its charge at mid-gap, though a level lies close to there. From the vacuum, the 4 functionals' (+1/0) levels span 0.16 eV, or 7% of HSE06's gap. From the vacuum, the 4 functionals' (0/-1) levels span 0.12 eV, or 5% of HSE06's gap. From the vacuum, the 4 functionals' (+1/-1) levels span 0.09 eV, or 4% of HSE06's gap.", "states": [{"charge": 1, "method": "HSE06", "net_spin_μB": 0, "structure": "One In lies 0.72 Å inwards and 0.16 Å sideways from a site of Sn, with 4 S at 2.47, 2.49 and 2.52 (×2) Å. Of the host's atoms, these have drawn together: S–Sn from 3.37 to 2.79 Å. Of the host's atoms, these have drawn apart: S–Sn from 2.66 to 3.77 Å. The sheet bends by 0.3 Å across the cell.", "Bader_charges_e": ["In +1.35"], "one_electron_levels_in_the_gap_eV": {"HSE06": [], "r²SCAN+rVV10 with spin–orbit coupling": ["1.63 (×2): empty"]}, "charge_correction_eV": 0.5, "nearest_atoms": ["In 0.00 0.00 0.50", "S 1.95 -1.48 0.96", "S 0.20 0.47 -1.92", "S -1.84 -1.68 0.87", "S -1.36 2.08 0.95", "S 2.18 2.55 0.74", "Sn -1.84 2.20 -1.64", "Sn 2.12 -2.29 -1.55", "Sn -1.92 -2.39 -1.63", "Sn -3.85 0.02 1.29", "Sn 2.26 2.22 -1.84", "Sn 4.10 0.11 1.28"]}, {"charge": 0, "method": "HSE06", "net_spin_μB": 1, "structure": "One In lies 0.25 Å inwards from a site of Sn, with 3 S at 2.55 and 2.62 (×2) Å.", "largest_moments_μB": ["In 0.51", "S 0.09", "S 0.09", "S 0.08"], "Bader_charges_e": ["In +0.98"], "one_electron_levels_in_the_gap_eV": {"HSE06": ["0.39: up, filled, 49% on S, 38% on In, 13% on Sn", "1.63: down, empty, 45% on In, 42% on S, 13% on Sn"], "r²SCAN+rVV10 with spin–orbit coupling": ["0.32: filled", "1.19: empty"]}, "nearest_atoms": ["In 0.00 0.00 1.13", "S 0.00 0.54 -1.36", "S -2.00 -1.69 1.06", "S 2.00 -1.69 1.06", "S -1.95 2.65 0.98", "S 1.95 2.65 0.98", "Sn -2.00 -2.21 -1.47", "Sn 2.00 -2.21 -1.47", "Sn -3.97 0.05 1.40", "Sn 3.97 0.05 1.40"]}, {"charge": -1, "method": "HSE06", "net_spin_μB": 0, "structure": "One In lies 0.41 Å outwards from a site of Sn, with 3 S at 2.83 and 2.96 (×2) Å.", "Bader_charges_e": ["In +0.63"], "one_electron_levels_in_the_gap_eV": {"HSE06": ["0.11: filled, 55% on S, 26% on In, 20% on Sn"], "r²SCAN+rVV10 with spin–orbit coupling": ["0.11 (×2): filled"]}, "charge_correction_eV": 0.53, "nearest_atoms": ["In 0.00 0.00 1.96", "S 0.00 0.41 -0.84", "S -2.11 -1.92 1.19", "S 2.11 -1.92 1.19", "S 1.99 2.73 1.16", "S -2.00 2.73 1.16", "Sn 3.96 -0.12 1.55", "Sn -3.96 -0.12 1.54", "Sn -1.91 2.10 -1.35", "Sn 1.90 2.10 -1.35"]}], "lowest_neutral_shapes_of_the_search": [{"method": "r²SCAN+rVV10, roughly, in the small cell", "above_the_lowest_eV": 0.0, "net_spin_μB": 1, "structure": "One In lies 0.25 Å inwards from a site of Sn, with 3 S at 2.56 and 2.63 (×2) Å."}, {"method": "r²SCAN+rVV10, roughly, in the small cell", "above_the_lowest_eV": 0.92, "net_spin_μB": 1, "structure": "One In lies 1.18 Å inwards and 1.04 Å sideways from a site of Sn, with 3 S at 2.40, 2.46 and 2.55 Å and 1 Sn at 3.06 Å. Of the host's atoms, these have drawn apart: S–Sn from 2.57 to 4.04 Å."}], "run_times": ["r²SCAN+rVV10 single point in our DFT code (48 atoms): 20 s on 4 vCPUs (AMD EPYC).", "r²SCAN+rVV10 rough relaxations of the search, up to eight in turn, in our DFT code, 15 runs (48 atoms): 123 to 2,538 s each on 4 vCPUs (AMD EPYC, Intel Xeon).", "relaxations with a learned potential, and not DFT (48 atoms): 3 s on one shared H100.", "relaxations with the learned potential PET-MAD, and not DFT (48 atoms): 67 s on 16 vCPUs (AMD EPYC).", "r²SCAN+rVV10 single point in our DFT code, 5 runs (100 atoms): 27 to 101 s each on 16 vCPUs (AMD EPYC, Intel Xeon).", "r²SCAN+rVV10 relaxation in our DFT code, 6 runs (100 atoms): 54 to 224 s each on 16 vCPUs (AMD EPYC, Intel Xeon).", "HSE06 single point in our DFT code (100 atoms): 14 s on one H100.", "HSE06 relaxation in our DFT code, 8 runs (100 atoms): 11 to 22 s each on one H200.", "HSE06 search for a lower electronic state in our DFT code, 3 runs (100 atoms): 29 to 34 s each on one H200.", "r²SCAN+rVV10 search for a lower electronic state in our DFT code, 3 runs (100 atoms): 133 to 347 s each on 16 vCPUs (AMD EPYC, Intel Xeon).", "screened hybrid single point in our DFT code (100 atoms): 29 s on one H100.", "screened hybrid single point with a search for a lower electronic state in our DFT code, 3 runs (100 atoms): 35 to 83 s each on one H200.", "rev-vdW-DF2 single point in our DFT code (100 atoms): 29 s on 16 vCPUs (AMD EPYC).", "rev-vdW-DF2 relaxation with a search for a lower electronic state in our DFT code, 3 runs (100 atoms): 41 to 133 s each on 16 vCPUs (AMD EPYC).", "r²SCAN+rVV10 spin–orbit single point in our DFT code (100 atoms): 15 s on one H200.", "r²SCAN+rVV10 spin–orbit single point with a search for a lower electronic state in our DFT code, 3 runs (100 atoms): 14 to 27 s each on one H200.", "r²SCAN+rVV10 single point in our DFT code (196 atoms): 10 s on one H200.", "r²SCAN+rVV10 relaxation in our DFT code, 3 runs (196 atoms): 13 to 19 s each on one H200."]}